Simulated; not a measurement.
{"kind": "the pinning of a ferroelectric domain wall by a point defect", "material": "GaN", "phase": "wurtzite (P6₃mc), whose non-polar parent has flat hexagonal layers. That phase is assumed, and needn't be the stable one, nor switch in practice", "condition": "on its own relaxed lattice", "wall": "180° wall on (21-30), an IDB* with a kink every 2½ cells, whose step moves those kinks", "defect": "As in place of N, neutral", "site": "at (0.667, 0.333, 0) of the non-polar parent's cell", "method": "Plane-wave PAW DFT at 0 K, with no applied field and no zero-point energy, in our DFT code, whose builds are named with the runs below. The main method is r²SCAN+rVV10, on whose forces the structures were relaxed. The periodic cell has 216 sites and two walls, and is 28 Å long. Its vectors are held at the clean cell's, midway through a step. The defect repeats every 8.4 Å along the wall, one to 87 Å², and every energy is for that area. One wall was put at 8 places, 1.0 Å apart. At each, the defect began on its own site, wherever the switching had carried that, and its diffusion wasn't searched. Deep in a domain the defect lies 8.7 Å or more from either wall. Each time DFT relaxed it, the learned potential PET-MAD then relaxed 11 shaken copies, and DFT tried the lowest other forms that it found, and those from the wall's other places, if any. A wall's stated distance leaves out any slide or lean of under a fifth of a step. At its lowest place, the host's moves and any empty site count from a clean cell whose wall lies only about there, which can shift them by 0.1 Å or more. A climbing elastic band joins each place to the next. It began on the clean wall's path, and on another too where PET-MAD found a lower one from other orders of the moving rows. The values in r²SCAN, PBEsol, LDA and HSE06 are single points on the main method's structures, stretched to each one's own lattice, which tend to agree better than separate relaxations would. Our DFT code's energies are on a shifted 2×2×1 k-mesh, at a cutoff of 540 eV (510 in HSE06). Its search for lower electronic states was on for each of those points, which were closed shells, without spin.", "numerical_checks": "For 55 cases in AlN, GaN and ZnO, a cell of 1.5 or 2 times the area, with longer columns, changed 54 bindings by 0.012 eV on average (7% of their mean size, and 0.15 eV at most, though some under 0.04 eV rose by half or more), and one by 0.22 eV, or 46% (GaN's N vacancy with a charge of +3, which took another form in the wider cell). But the barrier through the defect, less the clean wall's, fell in 46 of the 47 that have one, on average by about 100% of its mean size, and in nine enough to change its sign. For three defects in PbTiO₃, at 2.25 times the area, those two changes were 27% and 87%. For six at HfO₂'s Pbca wall, at twice the area, they were 7% and 104%, and for a charged vacancy the second changed sign. At another of HfO₂'s (010) walls three bindings fell by 8 to 38%, most for a charged vacancy that had held the wall partway through a step. So barriers, and such bindings, hold only for the cell that is named. Other walls of fluorites, and the niobates, hadn't been compared so. In 16 cases VASP's bindings on the same structures differed by 4% on average. Three times as many shaken copies changed none of 15 defects in AlN, HfO₂ and PbTiO₃ by over 1 meV, but shakes can miss a lower form altogether. Only fluorites can have had such starts, and the method says if they did. ", "series": ["The 180° wall on (21-30), an IDB* with a kink every 2½ cells, whose step moves those kinks, in GaN, on its own relaxed lattice, with a defect at (0.667, 0.333, 0) of the non-polar parent's cell, in a supercell of 216 sites, changing the defect"], "lab_check": "No measured barrier or binding energy was found, nor any directly measured wall energy, so those are unchecked. The main method met five of six marks on walls' structure and gap, which were set beforehand. At GaN's (10-10) wall one domain's Ga layers lie 7.5 pm along c from the other's N layers, against a measured 8 ± 1 (7% less), and the wall expands by 4.7 pm, against 0 ± 4, which is the miss (1.7% of the planes' spacing; Labat et al., doi:10.1021/acsnano.5b03857). That plane is lower than (11-20), as is seen. The gap there is unchanged within 0.4%, where luminescence suggests a fall of 0.55% (arXiv:1607.04036). That met its mark only barely, so small changes of a gap shouldn't be trusted. In GaN with 31% Sc, the steps between facing columns are 2% larger for the metals, and 15% smaller for N, than those imaged in a film that its authors modelled at that share (arXiv:2312.08645).", "frame": "The wall lies in the xy plane, with the domain A above it and B below, and a step moves it upwards, so that B grows. From the non-polar parent, A's cations are shifted against its anions towards +x, and B's towards −x, and at a 90° wall both towards +z as well. A row is a line of atoms along x.", "meanings": "The binding energy is how far the lowest of the wall's places lies below the defect deep in the domain that it prefers. It's about zero or negative for a defect that repels the wall. The highest climb is the largest rise from any place to a later one as the wall passes, where steps beyond those calculated are taken to have the clean barrier.", "binding_energy_eV": {"r²SCAN+rVV10": 0.043, "r²SCAN": 0.042, "PBEsol": 0.038, "LDA": 0.039, "HSE06": 0.043}, "energy_deep_in_B_less_that_deep_in_A_eV": {"r²SCAN+rVV10": 0.0, "r²SCAN": 0.0, "PBEsol": 0.0, "LDA": 0.0, "HSE06": 0.0}, "clean_wall's_barrier_eV": {"r²SCAN+rVV10": 1.138, "r²SCAN": 1.135, "PBEsol": 1.095, "LDA": 1.146, "HSE06": 1.137}, "barrier_of_the_step_through_the_defect_upwards_and_downwards_eV": {"r²SCAN+rVV10": [0.908, 0.899], "r²SCAN": [0.92, 0.911], "PBEsol": [0.859, 0.849], "LDA": [0.899, 0.889], "HSE06": [0.934, 0.922]}, "highest_climb_to_pass_the_defect_upwards_and_downwards_eV": {"r²SCAN+rVV10": [1.269, 1.308], "r²SCAN": [1.278, 1.315], "PBEsol": [1.218, 1.252], "LDA": [1.266, 1.302], "HSE06": [1.298, 1.335]}, "agreement": "The methods agree on the sign of the defect's binding energy to the wall, and span 12% of the largest value. The methods agree on the sign of the barrier of the step through the defect, as the mean of its two directions, less the clean wall's, and span 17% of the largest value. The methods agree on the sign of the highest climb to pass the defect, in the harder direction, less the clean wall's barrier, and span 21% of the largest value.", "as_the_wall_passes": {"states": ["defect deep in A", "wall 3.8 Å below the defect", "top of band 1", "wall 2.8 Å below the defect", "top of band 2", "wall 1.7 Å below the defect", "top of band 3", "wall 0.7 Å below the defect", "top of band 4", "wall 0.3 Å above the defect", "top of band 5", "wall 1.4 Å above the defect", "top of band 6", "wall 2.4 Å above the defect", "top of band 7", "wall 3.5 Å above the defect", "defect deep in B"], "energies_eV": {"r²SCAN+rVV10": [0.0, -0.004, 1.222, 0.098, 1.245, 0.089, 1.265, 0.203, 1.111, 0.213, 1.258, 0.156, 1.25, 0.067, 1.134, -0.043, 0.0], "r²SCAN": [0.0, -0.005, 1.215, 0.093, 1.238, 0.088, 1.262, 0.221, 1.141, 0.23, 1.273, 0.173, 1.244, 0.064, 1.127, -0.042, 0.0], "PBEsol": [0.0, -0.003, 1.177, 0.095, 1.201, 0.095, 1.214, 0.193, 1.052, 0.204, 1.209, 0.145, 1.194, 0.068, 1.096, -0.038, 0.0], "LDA": [0.0, -0.003, 1.229, 0.097, 1.253, 0.095, 1.263, 0.189, 1.088, 0.198, 1.252, 0.139, 1.242, 0.069, 1.147, -0.039, 0.0], "HSE06": [0.0, -0.007, 1.222, 0.098, 1.245, 0.098, 1.283, 0.239, 1.173, 0.251, 1.291, 0.188, 1.263, 0.069, 1.13, -0.044, 0.0]}}, "in_r²SCAN+rVV10": {"clean_wall_energy_mJ_per_m2": 390, "single_domain": {"lattice_Å": {"a": 3.177, "c": 5.174}, "change_of_polarisation_as_the_wall_passes_by_Berry_phases_µC_per_cm2": 268.4}, "deep_in_A": {"As in place of N": {"distances_to_the_nearest_counter_ions_Å": [2.25, 2.25, 2.25, 2.26, 3.2], "Bader_charge": -1.03}, "furthest_move_of_a_host_atom": "Ga, by 0.34 Å"}, "deep_in_B": {"As in place of N": {"distances_to_the_nearest_counter_ions_Å": [2.25, 2.25, 2.25, 2.26, 3.2], "Bader_charge": -1.03}, "furthest_move_of_a_host_atom": "Ga, by 0.34 Å"}, "at_the_lowest_of_the_wall's_places": {"As in place of N": {"distances_to_the_nearest_counter_ions_Å": [2.25, 2.25, 2.26, 2.27, 3.19], "Bader_charge": -1.03}, "furthest_move_of_a_host_atom": "Ga, by 0.34 Å"}}, "from_the_last_filled_level_to_the_first_empty_one_on_the_k-mesh_deep_in_A_deep_in_B_and_at_the_lowest_place_eV": {"r²SCAN+rVV10": [3.1, 3.11, 3.06], "HSE06": [3.84, 3.84, 3.8], "with_the_walls_and_no_defect": {"r²SCAN+rVV10": 3.39, "HSE06": 4.23}}, "structure_in_r²SCAN+rVV10": {"about": "The atoms within 3.9 Å of the defect at the lowest of the wall's places, in Å from it.", "atoms": ["As 0.000 0.000 0.000", "Ga -0.749 -2.080 -0.434", "Ga -0.752 1.358 -1.635", "Ga 2.263 -0.013 -0.030", "Ga -0.768 0.671 2.024", "Ga -3.190 -0.015 -0.037", "N -0.034 2.420 2.129", "N -0.026 -0.629 3.199", "N 2.673 0.604 1.768", "N -2.678 0.597 1.766", "N -0.019 3.070 -1.121", "N -0.011 -2.438 -2.186", "N -0.011 -3.107 1.034", "N 2.669 1.224 -1.462", "N 2.669 -1.869 -0.388", "N -2.678 -1.875 -0.396", "N -2.680 1.227 -1.472", "N -0.012 0.635 -3.262", "Ga -0.648 3.517 0.683", "Ga -0.619 -2.384 2.727", "Ga 1.954 2.367 2.041", "Ga 1.957 -0.611 3.088", "Ga 1.936 2.988 -1.091", "Ga 1.933 -3.019 1.007", "Ga 1.942 -2.404 -2.112", "Ga 1.942 0.613 -3.162", "Ga -0.649 -1.184 -3.521"]}, "run_times": ["r²SCAN+rVV10 relaxation of the unit cell in our DFT code, with starts or steps proposed by the learned potential PET-MAD, and its Berry phases (4 atoms): 25 s on 8 vCPUs (AMD EPYC).", "r²SCAN+rVV10 relaxations and elastic bands of a clean wall in our DFT code, with starts or steps proposed by the learned potential PET-MAD (108 atoms): 1,706 s on 8 vCPUs (AMD EPYC).", "r²SCAN+rVV10 single points in our DFT code, with a search for lower electronic states (108 atoms): 219 s on 8 vCPUs (AMD EPYC).", "r²SCAN+rVV10 relaxations and elastic bands of the clean wall in the defect's cell, in our DFT code, with starts or steps proposed by the learned potential PET-MAD (216 atoms): 3,558 s on 32 vCPUs (AMD EPYC).", "r²SCAN+rVV10 relaxations of the defect with the wall at one place, in our DFT code, with starts or steps proposed by the learned potential PET-MAD, 10 runs (216 atoms): 221 to 398 s each on 16 vCPUs (AMD EPYC, Intel Xeon).", "r²SCAN+rVV10 relaxations in our DFT code, where the defect's forms at the wall's places differed, from each other's: 6 s on 16 vCPUs (AMD EPYC).", "r²SCAN+rVV10 elastic bands of one step of the wall, in our DFT code, with starts or steps proposed by the learned potential PET-MAD, 7 runs (216 atoms): 1,636 to 4,180 s each on 16 vCPUs (AMD EPYC, Intel Xeon).", "r²SCAN+rVV10 single points in our DFT code, with a search for lower electronic states, 2 runs (216 atoms): 608 to 1,432 s each on 16 vCPUs (AMD EPYC).", "r²SCAN relaxation of the unit cell in our DFT code, with starts or steps proposed by the learned potential PET-MAD, and its Berry phases (4 atoms): 25 s on 8 vCPUs (AMD EPYC).", "r²SCAN single points in our DFT code, with a search for lower electronic states, 2 runs (216 atoms): 405 to 1,003 s each on 16 vCPUs (AMD EPYC).", "PBEsol relaxation of the unit cell in our DFT code, with starts or steps proposed by the learned potential PET-MAD, and its Berry phases (4 atoms): 22 s on 8 vCPUs (AMD EPYC).", "PBEsol single points in our DFT code, with a search for lower electronic states, 2 runs (216 atoms): 394 to 1,606 s each on 16 vCPUs (AMD EPYC, Intel Xeon).", "LDA relaxation of the unit cell in our DFT code, with starts or steps proposed by the learned potential PET-MAD, and its Berry phases (4 atoms): 28 s on 8 vCPUs (AMD EPYC).", "LDA single points in our DFT code, with a search for lower electronic states, 2 runs (216 atoms): 319 to 1,030 s each on 16 vCPUs (AMD EPYC, Intel Xeon).", "HSE06 relaxation of the unit cell in our DFT code, with starts or steps proposed by the learned potential PET-MAD (4 atoms): 28 s on 8 vCPUs (AMD EPYC).", "HSE06 single points in our DFT code, with a search for lower electronic states (216 atoms): 190 s on one H200.", "HSE06 single points in our DFT code, with a search for lower electronic states (216 atoms): 476 s on one H100."]}